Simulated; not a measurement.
{"formula": "Ca2LaAu2", "space_group": "P2_1/m", "property": "optical response and colour of a metal", "method": {"name": "r²SCAN", "program": "dft", "known_error": "In our tests on 21 metals, its reflectance near 633 nm missed the measured one by 4 percentage points in the median, but by 19 to 28 in copper, TiN and AuAl₂, and in an earlier test by 38 in VN."}, "notes": ["The spectrum is that of independent particles, without local fields or spin–orbit coupling. The free electrons' damping isn't calculated, but taken as 0.1 eV. The transitions between bands are smeared by 0.1 eV, and their lifetimes, which would smooth peaks and dips, are left out.", "A reflectance is a flat surface's at normal incidence, and the colour is that of its mirror reflection in daylight. They and ε are means over polarisations. The film is free-standing and has that mean ε, and the sunlight is AM1.5G. The sphere is far smaller than the wavelength, and a value for a range is a mean over photon energy.", "r²SCAN puts the filled d bands of Au too high, so any transitions from them begin too low, in a true metal by some tenths of an eV. r²SCAN misplaces the f levels of La, so the transitions from or to them are unreliable.", "The lowest plasmon is taken as the first energy at which ε₁ rises through zero with an ε₂ under 2, or under 5 if that zero is sharp. The strongest peak of energy loss can lie far higher. Over 8 eV ε₁ often grazes zero, so the plasmon can be many eV wide, and another zero could have counted. Its energy hasn't been tested against measurement."], "values": {"unscreened_plasma_energy_of_free_electrons_eV": 2.75, "least_unscreened_plasma_energy_over_polarisations_eV": 2.29, "polarisation_of_plasmon_and_onset": "in the direction in which the crystal conducts best", "lowest_plasmon_eV": 11.09, "interband_onset_eV": null, "reflectance_percent": {"450 nm": 48, "550 nm": 58, "633 nm": 62, "650 nm": 62}, "permittivity_at_633_nm": {"ε1": -7.9, "ε2": 11}, "interband_ε2": {"0.5 eV": 61, "0.75 eV": 35, "1 eV": 30, "1.25 eV": 28, "1.5 eV": 22, "2 eV": 11, "3 eV": 5.1, "5 eV": 4.8}, "plasmonic_quality_−ε1/ε2_at_633_nm": 0.71, "colour_CIELAB": {"L*": 81, "a*": -1, "b*": 9, "C*": 9}, "sunlight_absorbed_by_an_opaque_piece_percent": 40, "daylight_through_a_10_nm_film_percent": 42, "width_of_hyperbolic_range_eV": 0.0, "absorption_of_a_small_sphere_in_water_um2_per_um3": {"400 to 700 nm": 37, "700 to 1350 nm": 6.0}, "mean_interband_ε2_from_800_to_2500_nm": 33}, "structure": {"cell": {"a": 5.762, "b": 4.8, "c": 10.953, "beta": 97.89}, "sites": [["Ca", "2e", 0.1118, 0.25, 0.3791], ["Ca", "2e", 0.2396, 0.25, 0.0343], ["La", "2e", 0.4012, 0.25, 0.7093], ["Au", "2e", 0.641, 0.25, 0.4748], ["Au", "2e", 0.7638, 0.25, 0.1403]], "relaxed_in": "r²SCAN", "starting_structure": "a calculated one from the Alexandria database"}, "ground_state": {"method": "r²SCAN", "program": "dft", "energy_above_hull_meV_per_atom": 65, "magnetic_order": "none"}, "notes_on_the_results": {"notes": ["The free electrons' plasma energy is 2.75 eV (3.3 along b, 2.6 at 4° from c and 2.3 nearly perpendicular to the bc plane). The plasmon is given for light polarised in the direction in which the crystal conducts best. That polarisation's ε₁ first rises through zero at 3.52 eV, but with an ε₂ of 2.7 that is too damped to count as a plasmon. With such a loss a zero counts only if its width is under a fifth of its energy, and this one's width is 0.86 eV. The lowest zero that is sharp, or has little loss, is the plasmon at 11.09 eV.", "Up to 8 eV, the mean ε₂ of the transitions between bands has a local peak of 5.2 at 5.7 eV. For light polarised in the direction in which the crystal conducts best, the ε₂ of the transitions between bands is already over 1 at 0.3 eV, the lowest energy that is looked at, so no onset is given. A clear window, in which it stays under 1 just above the plasmon, is looked for only where the plasmon lies under 5 eV.", "At 633 nm, by axis, ε is −10 + 12i along c, −8.9 + 11i along b and −4.4 + 11i perpendicular to the bc plane. Depending on the polarisation, the reflectance runs from 54 to 67%, a contrast of 13 points.", "Between 0.5 and 5 eV, a small sphere of it in water absorbs with its most prominent peak at 3.49 eV, where its cross-section for each volume is 71 μm² per μm³ and ε is −2.3 + 3.6i for the polarisation that absorbs most. The sphere's plasmon needs ε₁ near −3.5 and a small ε₂.", "From 5.54 eV to 7.25 eV, ε₁ is negative for one polarisation and positive for another, and that is the widest of several such stretches. But to count as hyperbolic it has to be larger in size than ε₂ in both, and no such range is 0.05 eV wide. Within that stretch it comes nearest at 6.12 eV, where ε is −0.90 + 4.7i at 21° from c and 0.63 + 3.8i at 29° from a."]}, "run_times": {"this_property": ["r²SCAN single point with independent-particle optics (10 atoms, 210 k-points, 105-point k-mesh for the optics, 195 bands, k·p interpolation between the k-points): 75 s on 16 vCPUs (Intel Xeon)."]}}